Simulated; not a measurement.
{"series": "Crystals in P6/mmm with 1 Y and 2+3 X in the primitive cell: Hall coefficients", "what_changes": "the element X, and at times its site or the structure's type", "about": "These values are gathered from the members' own records, and the series may have further members that aren't given here. A pair of members is compared in the methods that have both. The methods disagree on it if two put it in opposite orders, each by more than any stated margin, and it's otherwise too close to tell if one is within that margin. Signs are counted likewise. A percentage is null where the mean size is within the margin. Agreement between methods doesn't show that they're right.", "quantities": [{"quantity": "the mean weak-field Hall coefficient at 295 K, for equal mean free paths, in 1e-10 m³/C", "methods_and_checks": ["Plane-wave PAW DFT, on perfect crystals at zero pressure, some of which may really be disordered, or stable only at another pressure or temperature. The main method is r²SCAN. Every method takes the main one's 0 K lattice. The transport is semiclassical, and the scattering isn't calculated: all states are assumed to have equal paths. The mean is a third of the Hall tensor's trace, and is negative for electrons. Our Hall coefficients missed their lab check, which was fixed beforehand for equal paths. In 15 nonmagnetic compounds at room temperature, two of them silicides and none an aluminide, the main method's differed from the measured ones by a median 59%, with one sign wrong, and 5 of 14 elements' signs were wrong too. For equal times the compounds' differed by 57%, with no sign wrong. With the phonons' own scattering they differed by 39%, with no sign wrong, in the 14 that gave a value. Most of the measurements are of films or were read off figures, and three doubtful ones were left out. Other studies of three of our worst misses, which we looked for only afterwards, differ from those used by up to tenfold and lie nearer to ours, so these figures may overstate our errors up to twofold."], "members": [{"member": "YCu5 (P6/mmm)", "note": "In HSE06 the program warned of a possible lower state, with a gap or unpaired spins, though true metals can get that warning too. None was searched for. In r²SCAN its ρλ differs 2.2-fold between directions, so a polycrystal's Hall coefficient can lie far from this mean.", "r²SCAN": -1.48, "PBEsol": -1.58, "LAK": -1.45, "HSE06": -1.85, "r²SCAN with spin–orbit coupling": -1.64}, {"member": "YZn5 (P6/mmm)", "r²SCAN": 2.05, "PBEsol": 2.1, "LAK": 2.02, "HSE06": 2.07, "r²SCAN with spin–orbit coupling": 2.04}, {"member": "YRh5 (P6/mmm)", "note": "In HSE06 the program warned of a possible lower state, with a gap or unpaired spins, though true metals can get that warning too. None was searched for. In r²SCAN its bands' parts of the mean Hall coefficient for equal paths nearly cancel, so unequal scattering could change even its sign. In PBEsol the Hall tensor's terms change sharply with energy, which our row of energies may not resolve, so at 295 K it may be 10% off or more.", "r²SCAN": 0.701, "PBEsol": 0.642, "LAK": 0.717, "HSE06": 0.552, "r²SCAN with spin–orbit coupling": 0.763}], "agreement": {"margin": 0.05, "all methods": {"on_each_member's_sign": {"agree": 3, "disagree": 0}, "on_each_pair's_order": {"agree": 3, "disagree": 0}}, "PBEsol against r²SCAN": {"on_each_member's_sign": {"agree": 3, "disagree": 0}, "on_each_pair's_order": {"agree": 3, "disagree": 0}, "mean_difference": -0.0363, "mean_absolute_difference_as_percent_of_the_mean_size": 4.9, "mean_absolute_difference_in_changes_between_members_as_percent_of_their_mean_size": 4.2}, "LAK against r²SCAN": {"on_each_member's_sign": {"agree": 3, "disagree": 0}, "on_each_pair's_order": {"agree": 3, "disagree": 0}, "mean_difference": 0.00533, "mean_absolute_difference_as_percent_of_the_mean_size": 1.8, "mean_absolute_difference_in_changes_between_members_as_percent_of_their_mean_size": 1.7}, "HSE06 against r²SCAN": {"on_each_member's_sign": {"agree": 3, "disagree": 0}, "on_each_pair's_order": {"agree": 3, "disagree": 0}, "mean_difference": -0.166, "mean_absolute_difference_as_percent_of_the_mean_size": 12.7, "mean_absolute_difference_in_changes_between_members_as_percent_of_their_mean_size": 11.0}, "r²SCAN with spin–orbit coupling against r²SCAN": {"on_each_member's_sign": {"agree": 3, "disagree": 0}, "on_each_pair's_order": {"agree": 3, "disagree": 0}, "mean_difference": -0.036, "mean_absolute_difference_as_percent_of_the_mean_size": 5.5, "mean_absolute_difference_in_changes_between_members_as_percent_of_their_mean_size": 6.3}}}, {"quantity": "the mean weak-field Hall coefficient at 295 K, for equal relaxation times, in 1e-10 m³/C", "methods_and_checks": ["Plane-wave PAW DFT, on perfect crystals at zero pressure, some of which may really be disordered, or stable only at another pressure or temperature. The main method is r²SCAN. Every method takes the main one's 0 K lattice. The transport is semiclassical, and the scattering isn't calculated: all states are assumed to have equal times. The mean is a third of the Hall tensor's trace, and is negative for electrons. Our Hall coefficients missed their lab check, which was fixed beforehand for equal paths. In 15 nonmagnetic compounds at room temperature, two of them silicides and none an aluminide, the main method's differed from the measured ones by a median 59%, with one sign wrong, and 5 of 14 elements' signs were wrong too. For equal times the compounds' differed by 57%, with no sign wrong. With the phonons' own scattering they differed by 39%, with no sign wrong, in the 14 that gave a value. Most of the measurements are of films or were read off figures, and three doubtful ones were left out. Other studies of three of our worst misses, which we looked for only afterwards, differ from those used by up to tenfold and lie nearer to ours, so these figures may overstate our errors up to twofold."], "members": [{"member": "YCu5 (P6/mmm)", "note": "In HSE06 the program warned of a possible lower state, with a gap or unpaired spins, though true metals can get that warning too. None was searched for. In r²SCAN its ρλ differs 2.2-fold between directions, so a polycrystal's Hall coefficient can lie far from this mean.", "r²SCAN": -2.07, "PBEsol": -2.11, "LAK": -2.05, "HSE06": -2.39, "r²SCAN with spin–orbit coupling": -1.99}, {"member": "YZn5 (P6/mmm)", "r²SCAN": 2.63, "PBEsol": 3.07, "LAK": 2.38, "HSE06": 2.46, "r²SCAN with spin–orbit coupling": 2.62}, {"member": "YRh5 (P6/mmm)", "note": "In HSE06 the program warned of a possible lower state, with a gap or unpaired spins, though true metals can get that warning too. None was searched for. In r²SCAN its bands' parts of the mean Hall coefficient for equal paths nearly cancel, so unequal scattering could change even its sign. In PBEsol the Hall tensor's terms change sharply with energy, which our row of energies may not resolve, so at 295 K it may be 10% off or more.", "r²SCAN": 0.743, "PBEsol": 1.01, "LAK": 0.466, "HSE06": -0.136, "r²SCAN with spin–orbit coupling": 0.957}], "agreement": {"margin": 0.05, "all methods": {"on_each_member's_sign": {"agree": 2, "disagree": 1}, "on_each_pair's_order": {"agree": 3, "disagree": 0}}, "PBEsol against r²SCAN": {"on_each_member's_sign": {"agree": 3, "disagree": 0}, "on_each_pair's_order": {"agree": 3, "disagree": 0}, "mean_difference": 0.222, "mean_absolute_difference_as_percent_of_the_mean_size": 13.7, "mean_absolute_difference_in_changes_between_members_as_percent_of_their_mean_size": 10.2}, "LAK against r²SCAN": {"on_each_member's_sign": {"agree": 3, "disagree": 0}, "on_each_pair's_order": {"agree": 3, "disagree": 0}, "mean_difference": -0.169, "mean_absolute_difference_as_percent_of_the_mean_size": 10.0, "mean_absolute_difference_in_changes_between_members_as_percent_of_their_mean_size": 6.3}, "HSE06 against r²SCAN": {"on_each_member's_sign": {"agree": 2, "disagree": 1}, "on_each_pair's_order": {"agree": 3, "disagree": 0}, "mean_difference": -0.456, "mean_absolute_difference_as_percent_of_the_mean_size": 25.2, "mean_absolute_difference_in_changes_between_members_as_percent_of_their_mean_size": 15.1}, "r²SCAN with spin–orbit coupling against r²SCAN": {"on_each_member's_sign": {"agree": 3, "disagree": 0}, "on_each_pair's_order": {"agree": 3, "disagree": 0}, "mean_difference": 0.0947, "mean_absolute_difference_as_percent_of_the_mean_size": 5.6, "mean_absolute_difference_in_changes_between_members_as_percent_of_their_mean_size": 4.8}}}, {"quantity": "the transverse magnetoresistance at 295 K, in 10 T and for a path of 10 nm, in %", "methods_and_checks": ["Plane-wave PAW DFT, on perfect crystals at zero pressure, some of which may really be disordered, or stable only at another pressure or temperature. The main method is r²SCAN. Every method takes the main one's 0 K lattice. The transport is semiclassical, and the scattering isn't calculated: all states are assumed to have equal paths. It's a mean over three axes at right angles, and has no lab check."], "members": [{"member": "YCu5 (P6/mmm)", "note": "In HSE06 the program warned of a possible lower state, with a gap or unpaired spins, though true metals can get that warning too. None was searched for.", "r²SCAN": 3.1, "PBEsol": 3.0, "LAK": 3.1, "HSE06": 2.6, "r²SCAN with spin–orbit coupling": 2.9}, {"member": "YZn5 (P6/mmm)", "r²SCAN": 2.3, "PBEsol": 2.2, "LAK": 2.3, "HSE06": 2.3, "r²SCAN with spin–orbit coupling": 2.3}, {"member": "YRh5 (P6/mmm)", "note": "In HSE06 the program warned of a possible lower state, with a gap or unpaired spins, though true metals can get that warning too. None was searched for.", "r²SCAN": 3.7, "PBEsol": 3.8, "LAK": 3.6, "HSE06": 3.5, "r²SCAN with spin–orbit coupling": 2.9}], "agreement": {"margin": 0.01, "all methods": {"on_each_member's_sign": {"agree": 3, "disagree": 0}, "on_each_pair's_order": {"agree": 2, "disagree": 0, "too_close_to_tell": 1}}, "PBEsol against r²SCAN": {"on_each_member's_sign": {"agree": 3, "disagree": 0}, "on_each_pair's_order": {"agree": 3, "disagree": 0}, "mean_difference": -0.0333, "mean_absolute_difference_as_percent_of_the_mean_size": 3.3, "mean_absolute_difference_in_changes_between_members_as_percent_of_their_mean_size": 14.3}, "LAK against r²SCAN": {"on_each_member's_sign": {"agree": 3, "disagree": 0}, "on_each_pair's_order": {"agree": 3, "disagree": 0}, "mean_difference": -0.0333, "mean_absolute_difference_as_percent_of_the_mean_size": 1.1, "mean_absolute_difference_in_changes_between_members_as_percent_of_their_mean_size": 7.1}, "HSE06 against r²SCAN": {"on_each_member's_sign": {"agree": 3, "disagree": 0}, "on_each_pair's_order": {"agree": 3, "disagree": 0}, "mean_difference": -0.233, "mean_absolute_difference_as_percent_of_the_mean_size": 7.7, "mean_absolute_difference_in_changes_between_members_as_percent_of_their_mean_size": 35.7}, "r²SCAN with spin–orbit coupling against r²SCAN": {"on_each_member's_sign": {"agree": 3, "disagree": 0}, "on_each_pair's_order": {"agree": 2, "disagree": 0, "too_close_to_tell": 1}, "mean_difference": -0.333, "mean_absolute_difference_as_percent_of_the_mean_size": 11.0, "mean_absolute_difference_in_changes_between_members_as_percent_of_their_mean_size": 57.1}}}]}